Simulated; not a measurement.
{"formula": "In4As3P", "space_group": "P-43m", "property": "Seebeck coefficient against doping and temperature", "of": {"carriers": "holes"}, "method": {"name": "Boltzmann equation at a constant relaxation time, on HSE06's bands with spin–orbit coupling, as our own script fitted them to its levels and r²SCAN's", "program": "The DFT code and BoltzTraP2 26.3.1", "known_error": "In our tests on 16 doped crystals with gaps under 1 eV in r²SCAN, it missed 66 measured coefficients by 20 μV/K in the median, and nine in ten by under 70."}, "notes": ["BoltzTraP2 interpolated the bands from 93 k-points that symmetry leaves distinct, and misses further points near the edges by about 1 meV.", "Each mass is that of one parabolic band with as many holes and the same conductivity or Seebeck coefficient. Those are of the holes alone, and count the undoped crystal's own among them.", "While one sign of carrier conducts, the coefficient depends on how the relaxation time changes with energy, and not on its length. The second set of values has scattering in proportion to the density of states, which in doped crystals missed measurements by more, nearly always falling short, and sometimes had the wrong sign.", "Doping only moves the Fermi level in the static crystal's bands, which is crude at 10²¹ per cm³. Phonon drag and polarons are left out, and whether the crystal can be so doped or so heated isn't calculated."], "caution": "Some of these results are doubtful; see the notes after them.", "values": {"net_doping_per_cm3": [1e+18, 1e+19, 1e+20, 1e+21], "seebeck_coefficient_microvolt_per_K": {"300 K": [444, 253, 102, 39], "600 K": [549, 360, 184, 75], "900 K": [202, 424, 246, 108]}, "seebeck_coefficient_with_scattering_by_density_of_states_microvolt_per_K": {"300 K": [382, 193, 54, 18], "600 K": [169, 281, 114, 35], "900 K": [-364, 25, 159, 54]}, "conductivity_over_relaxation_time_1e18_per_ohm_m_s": {"300 K": [0.062, 0.61, 5.7, 50], "600 K": [0.057, 0.57, 5.5, 50], "900 K": [0.096, 0.55, 5.3, 49]}, "undoped_seebeck_coefficient_microvolt_per_K": {"600 K": -369, "900 K": -235}, "undoped_seebeck_coefficient_with_scattering_by_density_of_states_microvolt_per_K": {"600 K": -434, "900 K": -276}, "undoped_conductivity_over_relaxation_time_1e18_per_ohm_m_s": {"600 K": 0.013, "900 K": 0.15}, "undoped_carriers_of_each_sign_per_cm3": {"600 K": 2.3e+16, "900 K": 2.9e+17}, "fermi_level_below_the_valence_band_top_eV": {"300 K": [-0.07, 0.0, 0.1, 0.37], "600 K": [-0.2, -0.07, 0.07, 0.36], "900 K": [-0.35, -0.17, 0.03, 0.34]}, "conductivity_mass_in_electron_masses": {"300 K": [0.46, 0.46, 0.5, 0.56], "600 K": [0.49, 0.5, 0.52, 0.57], "900 K": [0.52, 0.52, 0.53, 0.57]}, "seebeck_mass_in_electron_masses": {"300 K": [0.68, 0.69, 0.79, 1.3], "600 K": [0.81, 0.82, 0.9, 1.3], "900 K": [0.95, 0.96, 1.0, 1.3]}, "highest_power_factor_over_relaxation_time_1e10_W_per_m_K2_s": {"300 K": 7.6, "600 K": 28, "900 K": 57}, "doping_at_that_power_factor_per_cm3": {"300 K": 9e+20, "600 K": 1e+21, "900 K": 1e+21}, "seebeck_coefficient_at_that_power_factor_microvolt_per_K": {"300 K": 42, "600 K": 75, "900 K": 108}, "with_a_coefficient_of_at_least_100_microvolt_per_K": {"highest_power_factor_over_relaxation_time_1e10_W_per_m_K2_s": {"300 K": 5.9, "600 K": 26}, "doping_at_that_power_factor_per_cm3": {"300 K": 1e+20, "600 K": 5e+20}, "seebeck_coefficient_at_that_power_factor_microvolt_per_K": {"300 K": 100, "600 K": 101}}, "gap_of_these_bands_eV": 0.57}, "structure": {"cell": {"a": 6.032}, "sites": [["In", "4e", 0.246, 0.246, 0.246], ["As", "3c", 0, 0.5, 0.5], ["P", "1a", 0, 0, 0]], "relaxed_in": "r²SCAN+rVV10", "starting_structure": "an ordered model of a disordered alloy, made by putting other elements into a structure from the Materials Project or the Crystallography Open Database and relaxing it with the learned potential PET-OMat"}, "ground_state": {"method": "r²SCAN+rVV10", "program": "dft", "energy_above_hull_meV_per_atom": 3, "magnetic_order": "none"}, "notes_on_the_results": {"notes": ["The bands are r²SCAN's, corrected by a fit to HSE06's own levels at 34 k-points. Near the edges the fit misses a point that is left out of it by about 1 meV, on average.", "The bands have a gap of 0.57 eV, against a gap of 0.29 eV in r²SCAN with spin–orbit coupling.", "Within 0.3 eV of their top, the valence bands have maxima at Γ (one valley, shared by 2 bands).", "The undoped crystal's own electrons and holes change the coefficient by 10 μV/K or more up to 10¹⁸ per cm³ at 900 K, and the second set's often at heavier doping and lower temperature too. Those values hang on the gap, and on giving electrons and holes the same relaxation time.", "The undoped values hang on the gap, and the coefficient above all on the assumption that electrons and holes have the same relaxation time. At 600 K they hold only for a perfect crystal, since a real one's defects can outnumber so few carriers. At 300 K the gap is too wide for the sums to give them.", "The highest power factor is sought among the dopings of 10¹⁷ to 10²¹ per cm³ that give the coefficient the carriers' own sign, and leave the Fermi level within 0.5 eV of the gap. At 600 and 900 K it is still rising at one of those limits. At 300 and 600 K its coefficient is under 100 μV/K in size, so the carriers' own conduction of heat would leave a poor thermoelectric.", "The remaining notes are on the crystal's structure and ground state.", "In r²SCAN+rVV10, a gap as narrow as this crystal's is often half the real one, or less."]}, "run_times": {"this_property": ["r²SCAN single point, 2 runs (8 atoms): 6 s (54 k-points) and 9 s (256 k-points) on 4 vCPUs (AMD EPYC).", "r²SCAN single point with band energies, 3 runs (8 atoms, 5×5×5 k-mesh): from 6 s (bands at 2 k-points) to 11 s (bands at 36 k-points) on 4 vCPUs (AMD EPYC), summing to 26 s.", "r²SCAN+SOC single point with band energies, 3 runs (8 atoms, 5×5×5 k-mesh): from 10 s (bands at 19 k-points) to 22 s (bands at 57 k-points) on 16 vCPUs (AMD EPYC), summing to 52 s.", "r²SCAN+SOC single point with band energies, 3 runs (8 atoms, 5×5×5 k-mesh): from 15 s (bands at 8 k-points) to 16 s (bands at 4 k-points) on 4 vCPUs (AMD EPYC), summing to 47 s.", "Gaussian-process model of a hybrid's correction to the bands, 3 runs: 2 s each on 4 vCPUs (AMD EPYC), summing to 6 s.", "HSE06+SOC single point with band energies, 2 runs (8 atoms, 3×3×3 k-mesh, light settings): 3.5 min (bands at 12 k-points) and 3.6 min (bands at 18 k-points) on 16 vCPUs (AMD EPYC).", "BoltzTraP2, band interpolation and Boltzmann transport (8 atoms, 18 bands, 93 irreducible k-points): 9 s on 4 vCPUs (AMD EPYC).", "BoltzTraP2, band interpolation and search for valleys (8 atoms, 18 bands, 93 irreducible k-points): 7 s on 4 vCPUs (AMD EPYC).", "Together these used 2.2 vCPU-hours."]}}